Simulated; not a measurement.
{"formula": "Ca2Cu4Zn3Ga", "space_group": "P-4m2", "property": "optical response and colour of a metal", "method": {"name": "r²SCAN", "program": "dft", "known_error": "In our tests on 21 metals, its reflectance near 633 nm missed the measured one by 4 percentage points in the median, but by 19 to 28 in copper, TiN and AuAl₂, and in an earlier test by 38 in VN."}, "notes": ["The spectrum is that of independent particles, without local fields or spin–orbit coupling. The free electrons' damping isn't calculated, but taken as 0.1 eV. The transitions between bands are smeared by 0.1 eV, and their lifetimes, which would smooth peaks and dips, are left out.", "A reflectance is a flat surface's at normal incidence, and the colour is that of its mirror reflection in daylight. They and ε are means over polarisations. The film is free-standing and has that mean ε, and the sunlight is AM1.5G. The sphere is far smaller than the wavelength, and a value for a range is a mean over photon energy.", "r²SCAN puts the filled d bands of Cu too high, so any transitions from them begin too low, in a true metal by some tenths of an eV.", "The lowest plasmon is taken as the first energy at which ε₁ rises through zero with an ε₂ under 2, or under 5 if that zero is sharp. The strongest peak of energy loss can lie far higher. Over 8 eV ε₁ often grazes zero, so the plasmon can be many eV wide, and another zero could have counted. Its energy hasn't been tested against measurement."], "values": {"unscreened_plasma_energy_of_free_electrons_eV": 5.79, "least_unscreened_plasma_energy_over_polarisations_eV": 4.75, "polarisation_of_plasmon_and_onset": "across c", "lowest_plasmon_eV": 11.65, "interband_onset_eV": null, "reflectance_percent": {"450 nm": 70, "550 nm": 82, "633 nm": 83, "650 nm": 83}, "permittivity_at_633_nm": {"ε1": -20, "ε2": 10}, "interband_ε2": {"0.5 eV": 108, "0.75 eV": 73, "1 eV": 41, "1.25 eV": 29, "1.5 eV": 21, "2 eV": 8.9, "3 eV": 4.6, "5 eV": 4.5}, "plasmonic_quality_−ε1/ε2_at_633_nm": 2.0, "colour_CIELAB": {"L*": 92, "a*": -2, "b*": 8, "C*": 8}, "sunlight_absorbed_by_an_opaque_piece_percent": 20, "daylight_through_a_10_nm_film_percent": 36, "width_of_hyperbolic_range_eV": 0.0, "absorption_of_a_small_sphere_in_water_um2_per_um3": {"400 to 700 nm": 25, "700 to 1350 nm": 2.3}, "mean_interband_ε2_from_800_to_2500_nm": 50}, "structure": {"cell": {"a": 4.149, "c": 10.076}, "sites": [["Ca", "2g", 0, 0.5, 0.2483], ["Cu", "1a", 0, 0, 0], ["Cu", "1b", 0.5, 0.5, 0], ["Cu", "2g", 0, 0.5, 0.6328], ["Zn", "1c", 0.5, 0.5, 0.5], ["Zn", "2g", 0, 0.5, 0.8726], ["Ga", "1d", 0, 0, 0.5]], "relaxed_in": "r²SCAN", "starting_structure": "a calculated one from the Alexandria database"}, "ground_state": {"method": "r²SCAN", "program": "dft", "energy_above_hull_meV_per_atom": 69, "magnetic_order": "none"}, "notes_on_the_results": {"notes": ["The free electrons' plasma energy is 5.79 eV (6.2 across c and 4.8 along c). The plasmon is given for light polarised across c, where the crystal conducts best. With the transitions between bands, the lowest plasmon lies at 11.65 eV, where that polarisation's ε₁ rises through zero and ε₂, with the free electrons' part, is 0.82.", "Up to 8 eV, the mean ε₂ of the transitions between bands has a local peak of 5.4 at 4.4 eV. For light polarised across c, the ε₂ of the transitions between bands is already over 1 at 0.3 eV, the lowest energy that is looked at, so no onset is given. A clear window, in which it stays under 1 just above the plasmon, is looked for only where the plasmon lies under 5 eV.", "At 633 nm, depending on the polarisation, it reflects 82% across c and 85% along c, a contrast of 2 points by the unrounded values.", "Between 0.5 and 5 eV, a small sphere of it in water absorbs with its most prominent peak at 3.60 eV, where its cross-section for each volume is 89 μm² per μm³ and ε is −3.5 + 3.9i for the polarisation that absorbs most. The sphere's plasmon needs ε₁ near −3.5 and a small ε₂.", "From 4.12 eV to 4.24 eV, ε₁ is negative for one polarisation and positive for another. But to count as hyperbolic it has to be larger in size than ε₂ in both, and no such range is 0.05 eV wide. Within that stretch it comes nearest at 4.20 eV, where ε is −1.6 + 4.5i across c and 0.25 + 6.2i along c."]}, "run_times": {"this_property": ["r²SCAN single point with independent-particle optics (10 atoms, 384 k-points, 192-point k-mesh for the optics, 139 bands, k·p interpolation between the k-points): 1.8 min on 4 vCPUs (AMD EPYC)."]}}